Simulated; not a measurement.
{"formula": "ZnRuTeO6", "space_group": "P4_2nm", "property": "altermagnetism and spin splitting", "method": {"name": "r²SCAN", "program": "dft", "known_error": "Its classing of a given order agreed with a second analysis for all 137 antiferromagnets in our tests, so it is as sure as the calculated order and structure."}, "notes": ["The values leave out spin–orbit coupling.", "The remaining notes are on the crystal's structure and ground state.", "The magnetic orders were compared without spin–orbit coupling, which is strong on Ru, and can change which is lowest.", "r²SCAN can choose the wrong magnetic order, or give one to a crystal that really has none."], "caution": "The crystal's structure or ground state is in some doubt; see the notes after the results.", "values": {"is_altermagnet": false, "largest_spin_moment_within_a_sphere_μB": 1.13, "best_other_order_less_best_altermagnet_meV_per_magnetic_atom": -7.5}, "structure": {"cell": {"a": 4.601, "c": 9.289}, "sites": [["Zn", "2a", 0, 0, 0], ["Ru", "2a", 0, 0, 0.3343], ["Te", "2a", 0, 0, 0.6668], ["O", "4c", 0.1886, 0.1886, 0.4999], ["O", "4c", 0.198, 0.198, 0.8246], ["O", "4c", 0.2016, 0.2016, 0.168]], "relaxed_in": "r²SCAN", "starting_structure": "a calculated one from the Alexandria database"}, "ground_state": {"method": "r²SCAN", "program": "dft", "energy_above_hull_meV_per_atom": 0, "magnetic_order": "antiferromagnetic"}, "notes_on_the_results": {"notes": ["In the calculated order, spins are opposed in all of the Ru–Ru pairs at 4.60 Å and in half at 5.67 Å. The real crystal's pattern can be another.", "It isn't an altermagnet, since a translation takes one spin's atoms to the other's, which makes the two spins' bands the same at every k-point. Of the orders that were searched, the best altermagnet lies 7.5 meV per Ru higher. That compares the best order of each sort on the structure and k-points of the search's rougher runs, and so leaves out what each gains by relaxing.", "The remaining notes are on the crystal's structure and ground state.", "Without a U, the gap in r²SCAN of a compound with moments on an open d shell can be several times too narrow."]}}